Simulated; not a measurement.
{"formula": "Li6NpO6", "space_group": "R-3m", "property": "band gap", "method": {"name": "HSE06, without phonons or spin–orbit coupling", "program": "dft", "known_error": "We have no test on such magnets, and in our tests on four magnetic dioxides of actinides HSE06 missed the measured gap by 0.3 eV on average."}, "notes": ["Whether the gap is direct is judged in the zone of the magnetic cell, which is twice as large as the crystal's primitive cell and folds its bands.", "Spin–orbit coupling, which is left out, splits a partly filled f shell, and may change this gap markedly.", "The remaining notes are on the crystal's structure and ground state.", "A partly filled 5f shell has several states in r²SCAN, and a calculation can end in one that is up to 0.1 eV per atom above the lowest, with another gap and another ranking of the magnetic orders.", "The ground state's moments on neptunium are the spins alone, without the orbital moments that spin–orbit coupling brings. The real moments on neptunium, and their order, may be quite different, or they may vanish.", "r²SCAN puts the filled 5f levels of neptunium too high and the empty ones too low, so the real gap may be much wider than r²SCAN's, as it was by 1.5 to 2 eV in our tests of three dioxides.", "r²SCAN can choose the wrong magnetic order, or give one to a crystal that really has none."], "caution": "The crystal's structure or ground state is in some doubt; see the notes after the results.", "values": {"band_gap_eV": 4.32, "gap_type": "direct", "least_direct_gap_eV": 4.32, "band_gap_with_spin_orbit_eV": null}, "structure": {"cell": {"a": 8.316, "c": 7.352}, "sites": [["Li", "18f", 0.354, 0, 0], ["Np", "3a", 0, 0, 0], ["O", "18h", 0.1232, 0.8768, 0.1464]], "relaxed_in": "r²SCAN", "starting_structure": "a calculated one, made by putting other elements into a structure from the Materials Project or the Crystallography Open Database and relaxing it with the learned potential PET-OMat"}, "ground_state": {"method": "r²SCAN", "program": "dft", "energy_above_hull_meV_per_atom": 0, "band_gap_eV": 2.3, "band_gap_with_spin_orbit_eV": 1.93, "magnetic_order": "antiferromagnetic", "kind_of_order_is_decided_in_this_method": false}, "notes_on_the_results": {"notes": ["HSE06 with spin–orbit coupling isn't set up here for magnets. The change that the coupling makes in r²SCAN would leave a gap of 3.94 eV, but what it does to this partly filled shell there needn't hold in HSE06.", "The remaining notes are on the crystal's structure and ground state.", "The magnetic order is undecided, since the lowest states are too close to rank with confidence.", "The gap depends on the order: in r²SCAN and on the same k-points, another state, with a net moment of 1.0 μB per formula unit, has a gap that is 0.06 eV narrower."]}, "run_times": {"this_property": ["HSE06 single point with band energies, 3 runs (26 atoms, 3×3×3 k-mesh, spin-polarised): from 96 s (bands at 1 k-point) to 2.2 min (bands at 4 k-points) on 16 vCPUs, summing to 5.7 min.", "PBEsol+U single point, 2 runs (26 atoms, 9 k-points, spin-polarised): 7 to 8 s each on 4 vCPUs (Intel Xeon).", "PBEsol+U search for the lowest filling of the orbitals (26 atoms, 9 k-points, spin-polarised, light settings): 7 s on 4 vCPUs (Intel Xeon).", "Together these used 93 vCPU-minutes."]}}